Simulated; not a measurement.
{"what": "Modifying a surface, as before an etch: N replaced by 3 Br, on bare AlN(10-10)", "coverage": "1 exchange in the cell, which is 1.1 per nm², or 1/6 for each (1×1) cell of the unreconstructed face", "series": "The coverage changes, through 1, 2, 3 and 4 in the cell.", "method": "Plane-wave PAW DFT in our DFT code, with a smooth cutoff centred on 570 eV, a Γ-centred 2×2 mesh, a dipole correction, and Gaussian smearing of 0.02 eV, extrapolated to zero. Slabs and gases were relaxed in r²SCAN+rVV10. RPBE, rev-vdW-DF2 and HSE06 are single points on the r²SCAN+rVV10 structures and lattice, and of those only rev-vdW-DF2 has dispersion. The cell keeps the untreated lattice, so a modified layer can be strained. Energies have no zero-point, thermal or spin–orbit terms, and none is a barrier. Each slab's energy had a search for lower electronic states, spin-polarised ones included (a lighter one in HSE06). Each gas is the lowest of a few shapes, in each functional's own lowest spin, which needn't be the measured ground state.", "starting_surface": "Al₄₈N₄₈, over 92.6 Å². The slab was cut from the bulk crystal, with 4 bilayers and a bare, relaxed back. The lowest 2 are held.", "search": "Basin hopping with short anneals, on the learned potentials PET-MAD-XS and PET-MAD-S (1.6), which have no spin, tried 5,083 structures, with the added atoms on the surface, in its bonds and beneath it. The lowest structures on like materials and with other added elements were also tried here, first on a learned potential. The surface's own atoms could move, but none was added or lost beyond the exchange, which fixes only the net composition. A structure didn't count if a molecule had come off, if two like added atoms had bonded, if one lay among the held atoms, or if it stood over 6 Å above the starting top. DFT calculated 16 of them and relaxed 12, with PET-MAD-S choosing the optimiser's steps. The lowest in this cell needn't be the real surface's form, nor one that it can reach.", "known_errors": "This surface's values haven't been checked against measurements. On elemental metals, r²SCAN+rVV10 overbound 14 measured adatoms by a mean 12% of their bonds (0.41 eV), and RPBE erred by 5%. Against nine measured enthalpies of reactions among main-group gases, the bare electronic energies were off by a mean 2% (0.16 eV) in r²SCAN+rVV10, 8% in RPBE, 5% in rev-vdW-DF2 and 2% in HSE06. Against four of tungsten's fluorides, which also lack spin–orbit coupling, r²SCAN+rVV10 overbound by a mean 7% (0.9 eV). Removal energies haven't been checked against measurements, and aren't etch rates. They can jump by several eV between coverages, with how well the hole heals. Of about 1,600 whose remaining atoms another calculation also reached, a fifth were over 10% lower with the rest in its lowest known form. RPBE's removal energies can be far below the others'. In one test each on Si, TiN and HfO₂, relaxing the slabs in RPBE at its own volume raised them by 1, 5 and 19% (up to 0.65 eV), which closed under a fifth of that difference. A second search, twice as hard and from another seed, ended over 0.05 eV a cell above or below the first in 3 of 78 plain overlayers, and in 33 of 76 rebuilt layers. Those 33 differed by a median 3% of the mean reaction energy (0.04 eV), and four by over 10%. On the same structures and one k-point, VASP differed from our DFT code by a mean 0.7% in both 173 reaction energies (0.01 eV) and 100 removal energies (0.03 eV).", "lowest_structure_in_r²SCAN+rVV10": "The added atoms lie on the surface, and break none of its back bonds. New bonds among the surface's own atoms: 1 Al–N.", "reaction_energies_eV (negative is downhill)": [{"reaction": "N(surface) + 3 HBr(g) → 3 Br(surface) + NH₃(g)", "mean_from_the_starting_surface": {"r²SCAN+rVV10": -5.2, "RPBE": -3.92, "rev-vdW-DF2": -4.74, "HSE06": -4.69}, "methods_on_its_sign": "they agree"}, {"reaction": "N(surface) + 3/2 Br₂(g) → 3 Br(surface) + 1/2 N₂(g)", "mean_from_the_starting_surface": {"r²SCAN+rVV10": -5.78, "RPBE": -4.54, "rev-vdW-DF2": -5.22, "HSE06": -5.21}, "methods_on_its_sign": "they agree"}], "taking_off_an_atom": {"about": "The energy to take one atom of the surface into the gas, alone or with ligands from within 5 Å. PET-MAD-S ranked up to 12 unlike atoms that have enough within that reach, mostly with only their own and the nearest others, and DFT relaxed what the easiest of those left behind. That had no further search, so each value is an upper bound on its reaction's energy in this cell. A lone atom was taken from a modified site. Bonds and moves are net changes, since a like atom can drop into the hole. Only these products were tried.", "from_this_surface": [{"leaves_as": "AlBr₃(g)", "its_unpaired_electrons_in_r²SCAN+rVV10": 0, "energy_eV": {"r²SCAN+rVV10": 7.22, "RPBE": 4.98, "rev-vdW-DF2": 6.59, "HSE06": 6.36}, "methods_on_the_sign": "they agree", "bonds_cut": {"Al–N": 3, "Al–Br": 4}, "its_ligands": "It had 2 of its 3 ligands, and took 1 from other atoms.", "atoms_tried": 6, "largest_move_of_the_rest_Å": 0.36}]}, "the_modified_layer": {"about": "All in r²SCAN+rVV10, as means over each group. For the surface's own atoms, two numbers are the values before and after the modification. Bonds are judged by distance. A back bond joins two of the starting surface's atoms, other than H and terminal groups, and counts as broken once it's 25% longer or another atom has gone into it. ICOHP (more negative for a stronger covalent bond, and not a bond energy) and the bond order ICOBI come from our DFT code's own, still provisional projection, and compare only between bonds of the same elements. Bader's charges are left out where their basins are in doubt. Löwdin's depend on the projection, and show only trends.", "added_atoms": [{"atoms": "1 Br, bonded to 1 Al", "height_over_those_Å": 2.27, "Bader_charge_e": -0.82, "Löwdin_charge_e": -0.28, "Br–Al": {"length_Å": 2.304, "ICOHP_eV": -6.6, "ICOBI": 0.86}}, {"atoms": "1 Br, bonded to 2 Al", "height_over_those_Å": 2.03, "Bader_charge_e": -0.81, "Löwdin_charge_e": -0.16, "Br–Al": {"length_Å": 2.564, "ICOHP_eV": -3.79, "ICOBI": 0.53}}, {"atoms": "1 Br, bonded to 3 Al", "height_over_those_Å": 1.26, "Bader_charge_e": -0.86, "Löwdin_charge_e": 0.04, "Br–Al": {"length_Å": 2.562, "range_Å": [2.42, 2.82], "ICOHP_eV": -3.53, "ICOBI": 0.43}}], "lowest_and_highest_added_atom_over_the_starting_top_Å": [0.74, 2.38], "mean_distance_to_the_nearest_like_added_atom_Å": {"Br": 3.41}, "the_surface's_atoms": [{"atoms": "4 Al, bonded to 1 Br of the added atoms", "rise_Å": 0.1, "Bader_charge_e": [2.47, 2.47], "change_of_Löwdin_charge_e": -0.11, "back_bonds_an_atom": {"before": 3.5, "kept": 3.0, "lost_in_the_exchange": 0.5}, "kept_back_bonds": {"to": "N", "length_Å": [1.852, 1.87], "ICOHP_eV": [-5.94, -5.74], "ICOBI": [0.679, 0.648]}}, {"atoms": "1 Al, bonded to 2 Br of the added atoms", "rise_Å": 0.33, "Bader_charge_e": [2.43, 2.46], "change_of_Löwdin_charge_e": -0.13, "back_bonds_an_atom": {"before": 3.0, "kept": 2.0, "lost_in_the_exchange": 1.0, "new": {"N": 1.0}}, "kept_back_bonds": {"to": "N", "length_Å": [1.834, 1.876], "ICOHP_eV": [-5.93, -5.32], "ICOBI": [0.679, 0.6]}}], "broken_back_bonds_in_the_cell": 0}, "levels_eV": {"about": "The edges are the highest filled and lowest empty levels on the mesh, from the vacuum over the top face. The whole slab's are often states of its untreated back, so the upper half's take only levels with a third or more of their weight above about the starting slab's middle, and can jump by 1 eV or more as a level crosses that share. They are a thin slab's, which may be surface states, and aren't the bulk's ionisation energy or electron affinity.", "edges": {"r²SCAN+rVV10": {"before": {"whole_slab": [-5.83, -2.68], "upper_half": [-5.83, -2.68]}, "after": {"whole_slab": [-6.57, -3.58], "upper_half": [-6.57, -3.15]}}, "HSE06": {"before": {"whole_slab": [-6.3, -2.43], "upper_half": [-6.3, -2.43]}, "after": {"whole_slab": [-7.12, -3.4], "upper_half": [-7.12, -2.94]}}}, "rise_of_the_vacuum_level_over_the_held_atoms'_potential": {"r²SCAN+rVV10": 0.99, "RPBE": 0.97, "rev-vdW-DF2": 0.91, "HSE06": 1.07}}, "other_structures": {"others_that_r²SCAN+rVV10_relaxed_to_within_0.01_to_0.2_eV_a_cell": 4, "some_with_other_sites_or_bonds (which needn't be the next lowest)": [{"r²SCAN+rVV10_energy_above_this_one_eV_a_cell": 0.03, "added_atoms": "3 Br bonded to 2 Al. Broken bonds of the surface's own: 0. New ones: 1."}, {"r²SCAN+rVV10_energy_above_this_one_eV_a_cell": 1.35, "added_atoms": "2 Br bonded to 2 Al; 1 Br bonded to 1 Al. Broken bonds of the surface's own: 2. New ones: 2."}]}, "structure": {"about": "Relaxed in r²SCAN+rVV10, in Cartesian Å, and without its 48 deepest atoms.", "cell": [[10.556, 0.0, 0.0], [-4.685, 8.773, 0.0], [0.0, 0.0, 28.0]], "added": ["Br 2.90 4.27 13.24", "Br 7.15 0.19 12.97", "Br 4.39 1.60 11.60"], "others": ["Al 1.13 8.02 10.98", "Al 2.80 4.63 10.97", "Al 7.90 1.48 10.88", "N -0.68 4.58 10.86", "N 1.63 0.18 10.85", "N 7.15 3.12 10.84", "N 4.82 7.45 10.81", "N 1.95 6.28 10.73", "Al 0.13 3.02 10.73", "Al 5.63 5.91 10.69", "Al -2.19 7.42 10.68", "Al 5.85 8.75 10.10", "N 9.64 1.65 10.10", "Al -2.32 4.35 10.09", "N -0.46 7.50 10.08", "N 1.85 3.20 10.05", "N 4.51 4.59 10.04", "N -3.21 6.03 10.03", "Al 2.56 1.47 10.03", "Al 5.58 3.04 10.01", "Al 0.33 5.77 9.98", "Al 3.27 7.31 9.91", "N 7.00 0.18 9.91", "N 3.02 0.97 8.27", "Al -0.75 8.07 8.25", "N 5.72 2.42 8.24", "Al 9.36 2.19 8.24", "N -2.07 3.87 8.22", "N -4.42 8.27 8.21", "Al 6.64 0.75 8.20", "Al 1.56 3.68 8.20", "Al 7.03 6.60 8.20", "Al 4.29 5.11 8.18", "N 0.66 5.33 8.17", "N 3.43 6.77 8.13", "N -1.86 6.82 7.35", "N 0.47 2.41 7.35", "Al 1.36 0.73 7.34", "Al 6.85 3.66 7.34", "Al 4.09 2.20 7.34", "N 5.95 5.32 7.33", "Al -0.99 5.12 7.33", "Al 1.76 6.59 7.32", "N 0.86 8.27 7.32", "Al 4.51 8.06 7.32", "N 8.29 0.96 7.31", "N 3.20 3.86 7.31"]}, "run_times": ["r²SCAN+rVV10 relaxation of the starting surface in our DFT code, with other functionals' single points (96 atoms): 544 s on 16 vCPUs (Intel Xeon).", "r²SCAN+rVV10 relaxations of a gas in our DFT code, with other functionals' single points, 5 runs (2 to 4 atoms): 55 to 321 s each on 8 vCPUs (AMD EPYC).", "relaxations with the treatment undone, on the learned potential PET-MAD-S (1.6): 131 s on 16 vCPUs (Intel Xeon).", "HSE06 single points in our DFT code, from r²SCAN+rVV10's states (96 atoms): 525 s on 32 vCPUs (AMD EPYC 9755).", "basin hopping on the learned potentials PET-MAD-XS and PET-MAD-S (1.6), 2 runs (98 atoms): 860 to 1,086 s each on 16 vCPUs (Intel Xeon).", "r²SCAN+rVV10 relaxations of a coverage's candidates in our DFT code, with other functionals' single points (98 atoms): 3,538 s on 16 vCPUs (Intel Xeon).", "relaxations with a learned potential, and not DFT, 2 runs (98 atoms): 1 to 2 s each on one shared H100.", "r²SCAN+rVV10 relaxations of the surfaces that products leave behind, in our DFT code, with other functionals' single points (94 atoms): 160 s on 16 vCPUs (AMD EPYC).", "HSE06 single points in our DFT code, from r²SCAN+rVV10's states (98 atoms): 33 s on one H100."]}